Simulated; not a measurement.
{"formula": "C10H8Cl2Fe", "space_group": "C2/c", "property": "refractive index and optical absorption", "method": {"name": "r²SCAN+rVV10 by independent particles, moved to HSE06's gap, without excitons, local fields, phonons or spin–orbit coupling", "program": "dft"}, "notes": ["The onsets rest on HSE06's gap, which is too narrow in such crystals, and leave out excitons, which lower a real edge and so take back much of that error, or reverse it. In our two tests, that gap lay 0.3 and 0.4 eV above the measured edge of absorption.", "The remaining notes are on the crystal's structure and ground state.", "In a crystal of molecules, the gap in r²SCAN+rVV10 was typically 35 to 45% narrower than by G₀W₀ in our tests."], "caution": "Some of these results are doubtful; see the notes after them.", "structure": {"cell": {"a": 13.301, "b": 7.305, "c": 9.571, "beta": 110.13}, "sites": [["Fe", "4e", 0, 0.2061, 0.25], ["C", "8f", 0.0926, 0.2542, 0.4652], ["C", "8f", 0.1033, 0.0688, 0.4254], ["C", "8f", 0.1243, 0.3665, 0.3658], ["C", "8f", 0.1409, 0.0688, 0.3024], ["C", "8f", 0.1536, 0.254, 0.2644], ["H", "8f", 0.0654, 0.3029, 0.5527], ["H", "8f", 0.0838, 0.0506, 0.9775], ["H", "8f", 0.1544, 0.0504, 0.7445], ["H", "8f", 0.1788, 0.3018, 0.175], ["Cl", "8f", 0.1329, 0.3979, 0.8734]], "relaxed_in": "r²SCAN+rVV10", "starting_structure": "a measured one from the Crystallography Open Database"}, "values": {"refractive_index_at_long_wavelengths": 1.8, "electronic_permittivity": 3.26, "refractive_index_at_589_nm": 1.83, "refractive_index_at_589_nm_by_polarisation": {"at 19° from c": 1.74, "along b": 1.85, "at 39° from a": 1.9}, "birefringence_at_long_wavelengths": 0.134, "birefringence_at_589_nm": 0.159, "abbe_number": 40, "onset_of_direct_absorption_at_1_per_μm_eV": 5.03, "onset_above_band_gap_eV": 0.14, "onset_of_direct_absorption_at_10_per_μm_eV": 6.49, "direct_absorption_at_589_nm_per_μm": 0, "efficiency_of_an_ideal_solar_cell_0.5_μm_thick_by_direct_absorption_percent": 0.0}, "ground_state": {"method": "r²SCAN+rVV10", "program": "dft", "energy_above_hull_meV_per_atom": 284, "magnetic_order": "none"}, "notes_on_the_results": {"notes": ["The shift to HSE06's gap, of 1.86 eV, is probably set by d or f levels. It would then be false for the other transitions, and this spectrum far from the real one.", "Every transition is moved up by 1.86 eV, which makes the least direct gap 4.92 eV, as in HSE06. The band gap in HSE06 is 4.89 eV, and without phonons nothing is absorbed between the two.", "The transition across r²SCAN+rVV10's least direct gap, at Γ, is forbidden or nearly so: its Kane energy 2|p|²/m is under 0.01 eV. The first transition at that point whose mean Kane energy is 1 eV or more lies 1.62 eV higher.", "Some polarisation reaches 1 per μm at 5.00 eV, but from 5.83 to 6.15 eV none does, and only at 6.62 eV do they all. The first polarisation lies at 39° from a and the last at 19° from c, 90° apart. In between, the strongest absorption falls back to 0.00 per μm, at 6.10 eV.", "Up to 12 eV, the mean ε₂, smoothed by 0.1 eV, has 5 peaks, of which the lowest in energy and the most prominent are 0.16 at 5.6 eV, 7.6 at 6.7 eV, 4.2 at 9.2 eV and 2.4 at 10.3 eV.", "A weaker band lies below the main absorption, and the onset at 1 per μm may be either's.", "If this gap lies between the filled and the empty d levels of Fe, HSE06 may overstate it, since in pyrite it sets such levels over 1 eV farther apart than GW does (Zhang and Jiang, 2021, Front. Chem. 9, 747972). The onsets would then be too high, and the index too low."], "on_the_method": {"known_error": "In our test on pyrite, in which so large a shift was set by d levels, this method put the edge of absorption over 1 eV too high."}}, "run_times": {"this_property": ["HSE06 single point with band energies (42 atoms, 15 k-points, bands at 5 k-points): 23 s on 16 vCPUs (AMD EPYC).", "r²SCAN+rVV10 single point with independent-particle optics (42 atoms, 45 k-points, 192 bands, k·p interpolation between the k-points): 37 s on 16 vCPUs (AMD EPYC).", "r²SCAN+rVV10 single point with independent-particle optics (42 atoms, 45 k-points, 1 k-point for the optics, 70 empty bands): 22 s on 16 vCPUs (AMD EPYC).", "Together these used 22 vCPU-minutes."]}}